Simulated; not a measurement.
{"formula": "FeCoIr2Be2Si2", "space_group": "P-4m2", "property": "Mössbauer parameters", "of": {"nucleus": "193Ir"}, "method": {"name": "r²SCAN", "program": "dft", "known_error": "These runs use's own PAW data, which differ from the ground state's."}, "notes": ["Spin–orbit coupling is left out, which can move the gradients at and beside Ir. In our tests it moved some heavy elements' by next to nothing, and Bi's in Bi₂Se₃ by over half.", "The remaining notes are on the crystal's structure and ground state.", "r²SCAN puts the magnetic metals Cr, Fe and Co too low in energy beside many of their compounds, so one that has been made can seem unstable, most of all where that element is among its competing phases."], "structure": {"cell": {"a": 3.925, "c": 5.558}, "sites": [["Fe", "1a", 0, 0, 0], ["Co", "1c", 0.5, 0.5, 0.5], ["Ir", "1b", 0.5, 0.5, 0], ["Ir", "1d", 0, 0, 0.5], ["Be", "2g", 0, 0.5, 0.2441], ["Si", "2g", 0, 0.5, 0.7554]], "relaxed_in": "r²SCAN", "starting_structure": "a calculated one from the Open Quantum Materials Database"}, "values": {"sites": {"Ir1": {"isomer_shift_mm_per_s": 0.5, "quadrupole_splitting_mm_per_s": 1.82, "Vzz_1e21_V_per_m2": 11.8, "asymmetry": 0, "Vzz_axis": "along c"}, "Ir2": {"isomer_shift_mm_per_s": 0.29, "quadrupole_splitting_mm_per_s": -1.63, "Vzz_1e21_V_per_m2": -10.5, "asymmetry": 0, "Vzz_axis": "along c"}}, "mean_isomer_shift_mm_per_s": 0.39}, "ground_state": {"method": "r²SCAN", "program": "dft", "energy_above_hull_meV_per_atom": 9, "magnetic_order": "none"}, "notes_on_the_results": {"notes": ["The parameters are for atoms at rest. Velocities are for the γ ray of 73 keV. The splitting has the sign of eQVzz, for the ground level's tabulated quadrupole moment Q of +751 mb (Stone, IAEA, INDC(NDS)-0833, 2021). A site's number counts its element's sites in the structure's order.", "By Löwdin's projections in the DFT code, Ir1's d orbitals hold 8.09 electrons, and dxy + dx²−y² − (dxz + dyz)/2 − dz² is −0.02, with z along the axis of Vzz; Ir2's d orbitals hold 8.08 electrons, and dxy + dx²−y² − (dxz + dyz)/2 − dz² is +0.02, with z along the axis of Vzz. These counts move charge from anions to cations, so they compare only between sites with like neighbours, and to about 0.03 electron. A positive imbalance makes Vzz more positive, but uneven p orbitals, which aren't counted, often outweigh it.", "The isomer shift is against Ir metal, from the density at the nucleus by a straight line that is fitted to the measured shifts of 7 sites. So few sites make the known error itself unsure, and five of them are complex ions, which we calculated in salts of our own choice."]}, "run_times": {"this_property": ["r²SCAN single point with electric field gradients (8 atoms, 4,500 k-points): 74 s on 4 vCPUs (Intel Xeon).", "r²SCAN single point with electric field gradients on a coarser k-mesh as a check (8 atoms, 2,048 k-points): 74 s on 4 vCPUs (Intel Xeon).", "r²SCAN single point (8 atoms, 972 k-points): 14 s on 4 vCPUs (AMD EPYC).", "Together these used 11 vCPU-minutes."]}}